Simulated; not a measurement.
{"formula": "Cs3MgH5", "space_group": "I4/mcm", "property": "phonon spectrum", "method": {"name": "harmonic phonons by finite displacements in r²SCAN", "program": "The DFT code for the forces and phonopy 4.13 for the interpolation, with our own scripts for the force constants and sums", "known_error": "In our tests of r²SCAN on insulators without moments, the highest optical frequency at Γ, without any longitudinal shift, was typically 1.3% from the measured one (91 crystals) and the entropy at 298 K 1.2% (62), with nine in ten within about 6 and 4%, but one soft polar mode was 30% too low."}, "notes": ["The force constants are from frozen waves at 4 distinct wavevectors, on a superlattice that is at least 16 Å across.", "The LO–TO splitting is from Born charges and ε∞ found by perturbation theory with r²SCAN.", "The sums over the modes are given whether or not the crystal survives to each temperature, and leave out anharmonicity and thermal expansion.", "An instability between the calculated wavevectors could be missed, as could a weak one to a uniform strain.", "The Debye temperature is that of a Debye spectrum with the same mean frequency, and can lie far from the usual one, which rests on the sound waves.", "The dispersion's lines are in the reciprocal axes of the conventional cell, and run from Γ up to the wave that doubles the primitive cell. A point with * is interpolated, which is least sure for the lowest branches, and can make a real mode imaginary. At ζ = 0 the longitudinal modes have their shift for that direction.", "Wavevectors q are in the reciprocal axes of the conventional cell.", "The remaining notes are on the crystal's structure and ground state.", "The gap in r²SCAN is typically 20 to 30% too narrow, by our tests."], "values": {"has_imaginary_modes": false, "highest_frequency_cm-1": 1340, "optical_frequencies_at_gamma_cm-1": [30, 30, 41, 41, 41, 41, 44, 48, 50, 54, 57, 59, 60, 60, 72, 130, 130, 131, 131, 143, 161, 256, 256, 268, 281, 317, 317, 414, 492, 542, 542, 558, 559, 559, 569, 569, 612, 612, 629, 652, 662, 668, 668, 1208, 1208, 1217, 1221, 1221, 1228, 1326, 1330], "frequencies_at_zone_boundary_cm-1": {"q = (1/2, 0, 1/2)": [29, 29, 33, 33, 40, 40, 42, 42, 47, 47, 52, 52, 54, 54, 57, 57, 68, 68, 131, 131, 137, 137, 155, 155, 280, 280, 292, 292, 297, 297, 476, 476, 557, 557, 565, 565, 579, 579, 580, 580, 628, 628, 666, 666, 710, 710, 1207, 1207, 1223, 1223, 1239, 1239, 1332, 1332], "q = (1/2, 1/2, 0)": [31, 34, 35, 36, 38, 40, 41, 44, 46, 48, 49, 52, 55, 57, 60, 61, 62, 69, 130, 130, 132, 149, 151, 158, 234, 264, 280, 287, 328, 348, 422, 517, 529, 556, 556, 561, 568, 575, 576, 584, 597, 601, 692, 696, 719, 723, 1205, 1212, 1220, 1221, 1235, 1239, 1329, 1336], "q = (0, 0, 1)": [35, 35, 36, 36, 38, 38, 45, 46, 46, 46, 50, 50, 55, 55, 61, 61, 69, 69, 129, 129, 136, 136, 158, 169, 246, 246, 263, 283, 334, 334, 446, 542, 551, 551, 553, 572, 572, 583, 589, 589, 600, 616, 677, 690, 699, 699, 1206, 1206, 1223, 1224, 1224, 1264, 1330, 1340]}, "dispersion_cm-1": {"(ζ, 0, 0)": {"ζ = 0": [0, 0, 0, 30, 30, 41, 41, 41, 42, 44, 48, 50, 54, 57, 59, 60, 60, 72, 130, 131, 131, 143, 155, 161, 256, 256, 268, 281, 317, 317, 414, 492, 542, 558, 559, 559, 563, 569, 612, 612, 629, 652, 662, 664, 668, 741, 1208, 1208, 1217, 1221, 1228, 1259, 1326, 1330], "ζ = 1/2*": [29, 31, 34, 35, 39, 42, 43, 44, 44, 44, 51, 54, 55, 55, 57, 57, 67, 68, 130, 132, 133, 146, 147, 158, 274, 282, 287, 287, 300, 305, 434, 508, 553, 561, 562, 563, 574, 580, 581, 602, 605, 647, 649, 686, 687, 727, 1206, 1209, 1220, 1223, 1239, 1241, 1330, 1334], "ζ = 1": [35, 35, 36, 36, 38, 38, 45, 46, 46, 46, 50, 50, 55, 55, 61, 61, 69, 69, 129, 129, 136, 136, 158, 169, 246, 246, 263, 283, 334, 334, 446, 542, 551, 551, 553, 572, 572, 583, 589, 589, 600, 616, 677, 690, 699, 699, 1206, 1206, 1223, 1224, 1224, 1264, 1330, 1340]}, "(ζ, ζ, 0)": {"ζ = 0": [0, 0, 0, 30, 30, 41, 41, 41, 42, 44, 48, 50, 54, 57, 59, 60, 60, 72, 130, 131, 131, 143, 155, 161, 256, 256, 268, 281, 317, 317, 414, 492, 542, 558, 559, 559, 563, 569, 612, 612, 629, 652, 662, 664, 668, 741, 1208, 1208, 1217, 1221, 1228, 1259, 1326, 1330], "ζ = 1/4*": [20, 24, 31, 33, 35, 40, 41, 44, 45, 45, 51, 52, 53, 56, 56, 58, 66, 69, 130, 130, 131, 145, 152, 158, 259, 277, 280, 283, 303, 323, 422, 502, 535, 560, 562, 564, 569, 572, 585, 608, 617, 626, 663, 682, 689, 740, 1206, 1210, 1219, 1221, 1229, 1251, 1330, 1331], "ζ = 1/2": [31, 34, 35, 36, 38, 40, 41, 44, 46, 48, 49, 52, 55, 57, 60, 61, 62, 69, 130, 130, 132, 149, 151, 158, 234, 264, 280, 287, 328, 348, 422, 517, 529, 556, 556, 561, 568, 575, 576, 584, 597, 601, 692, 696, 719, 723, 1205, 1212, 1220, 1221, 1235, 1239, 1329, 1336]}, "(0, 0, ζ)": {"ζ = 0": [0, 0, 0, 30, 30, 41, 41, 41, 41, 44, 48, 50, 54, 57, 59, 60, 60, 72, 130, 130, 131, 131, 161, 166, 256, 256, 268, 281, 317, 317, 467, 492, 542, 542, 558, 559, 569, 569, 612, 612, 629, 652, 662, 668, 668, 711, 1208, 1208, 1221, 1221, 1228, 1266, 1326, 1330], "ζ = 1/2*": [21, 21, 33, 35, 35, 41, 41, 43, 43, 45, 46, 50, 52, 60, 60, 60, 65, 70, 130, 130, 133, 133, 160, 169, 250, 250, 275, 278, 326, 326, 470, 506, 546, 546, 556, 567, 569, 569, 601, 601, 618, 638, 660, 684, 684, 704, 1207, 1207, 1222, 1222, 1225, 1265, 1328, 1335], "ζ = 1": [35, 35, 36, 36, 38, 38, 45, 46, 46, 46, 50, 50, 55, 55, 61, 61, 69, 69, 129, 129, 136, 136, 158, 169, 246, 246, 263, 283, 334, 334, 446, 542, 551, 551, 553, 572, 572, 583, 589, 589, 600, 616, 677, 690, 699, 699, 1206, 1206, 1223, 1224, 1224, 1264, 1330, 1340]}}, "density_of_states": {"bin_width_cm-1": 100, "percent_of_modes": [33, 11, 8, 3, 3, 15, 9, 3, 0, 0, 0, 0, 11, 4]}, "mean_frequency_cm-1": 425, "mean_frequency_by_element_cm-1": {"Cs": 49, "Mg": 208, "H": 694}, "debye_temperature_of_the_mean_frequency_K": 815, "widest_gap_cm-1": 464, "branch_groups": [{"branches": 18, "range_cm-1": [0, 72], "kinetic_energy_percent": {"Cs": 98}}, {"branches": 6, "range_cm-1": [129, 169], "kinetic_energy_percent": {"Mg": 85, "H": 11}}, {"branches": 6, "range_cm-1": [234, 348], "kinetic_energy_percent": {"H": 99}}, {"branches": 16, "range_cm-1": [414, 741], "kinetic_energy_percent": {"H": 97}}, {"branches": 6, "range_cm-1": [1205, 1266], "kinetic_energy_percent": {"H": 97}}, {"branches": 2, "range_cm-1": [1326, 1340], "kinetic_energy_percent": {"H": 100}}], "zero_point_energy_meV_per_atom": 79.0, "vibrational_free_energy_meV_per_atom": {"50 K": 78, "100 K": 72, "200 K": 53, "298 K": 27, "600 K": -87, "1000 K": -289}, "vibrational_entropy_J_per_K_mol_atoms": {"50 K": 7.0, "100 K": 13.6, "200 K": 22.4, "298 K": 28.8, "600 K": 42.7, "1000 K": 54.3}, "isochoric_heat_capacity_J_per_K_mol_atoms": {"50 K": 8.0, "100 K": 10.9, "200 K": 14.8, "298 K": 17.5, "600 K": 21.8, "1000 K": 23.6}, "isochoric_specific_heat_at_298_K_J_per_g_K": 0.369, "mean_on_site_force_constant_N_per_m": {"Cs": 23, "Mg": 133, "H": 36}, "rms_displacement_along_one_axis_at_298_K_Å": {"Cs": 0.179, "Mg": 0.155, "H": 0.244}, "rms_displacement_along_one_axis_at_0_K_Å": {"Cs": 0.054, "Mg": 0.071, "H": 0.182}, "rms_displacement_by_axis_at_298_K_Å": {"Cs": {"c": 0.183, "perpendicular to c": 0.177}, "Mg": {"c": 0.141, "perpendicular to c": 0.161}, "H": {"c": 0.242, "perpendicular to c": 0.246}}}, "structure": {"cell": {"a": 8.327, "c": 12.77}, "sites": [["Cs", "4a", 0, 0, 0.25], ["Cs", "8h", 0.1792, 0.6792, 0], ["Mg", "4b", 0, 0.5, 0.25], ["H", "4c", 0, 0, 0], ["H", "16l", 0.1256, 0.6256, 0.3373]], "relaxed_in": "r²SCAN", "starting_structure": "a measured one, of the deuterated compound, from the Crystallography Open Database"}, "ground_state": {"method": "r²SCAN", "program": "dft", "energy_above_hull_meV_per_atom": 0, "magnetic_order": "none"}, "notes_on_the_results": {"notes": ["The optical frequencies at Γ are without the shift of the longitudinal modes, which takes none above the highest.", "The zone's boundary is listed only where a wave doubles the cell. The softest mode there has 96% of its kinetic energy on Cs. Cs moves furthest."]}, "run_times": {"this_property": ["r²SCAN single point (18 atoms, 4×4×4 k-mesh): 18 s on 4 vCPUs (AMD EPYC).", "r²SCAN single point, 41 runs: from 10 s (18 atoms, 4×4×4 k-mesh) to 27 s (36 atoms, 32 k-points) on 16 vCPUs, summing to 13 min.", "r²SCAN DFPT permittivity and Born charges with their ground state (18 atoms, 75 k-points, further k-points of its own for the field's response): 14 s on 16 vCPUs (Intel Xeon).", "phonopy, phonon spectrum and thermal properties from given force constants (18 atoms): 9 s on 4 vCPUs (Intel Xeon).", "phonopy, phonon density of states from given force constants (18 atoms): 4 s on 4 vCPUs (Intel Xeon).", "phonopy, phonon dispersion from given force constants (18 atoms): 2 s on 4 vCPUs (Intel Xeon).", "Together these used 3.5 vCPU-hours."]}}